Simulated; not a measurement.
{"formula": "CaCu2Al5", "space_group": "Immm", "property": "surface energy and work function", "of": {"face": "(1 0 3)", "termination": "Cu, with 2 Al at 0.54 Å beneath it as cut"}, "method": {"name": "r²SCAN on a slab", "program": "dft", "known_error": "In our r²SCAN tests, work functions were 0.2 eV too low on average and up to 0.7 (37 faces of 16 crystals), and five elements' mean surface energies within 21% of measurement; compounds' are untested."}, "notes": ["The surface stress is rough: in our test on one face of a metal, it went from 0.8 to 1.9 N/m with the mesh and the thickness.", "The cut breaks 14.5 Al–Al (2.81 to 2.95 Å), 14.5 Ca–Al (3.35 to 3.58 Å), 10.9 Cu–Al (2.38 to 2.56 Å) and 3.6 Ca–Cu (3.12 Å) bonds per nm², for the two new faces together.", "The slab is bare and stoichiometric. A learned potential (PET-OMat) chose its cut and starting positions, from which r²SCAN relaxed it. A reconstruction may have been missed, and no other thickness was tried."], "values": {"surface_energy_J_per_m2": 1.06, "work_function_eV": 4.13, "tensile_surface_stress_averaged_over_directions_N_per_m": 1.2, "outer_atoms_move_out_from_slab_middle_A": {"Cu": -0.23}}, "structure": {"cell": {"a": 3.956, "b": 7.225, "c": 9.585}, "sites": [["Ca", "2a", 0, 0, 0], ["Cu", "4j", 0.5, 0, 0.2519], ["Al", "2d", 0.5, 0, 0.5], ["Al", "8l", 0, 0.1872, 0.3463]], "relaxed_in": "r²SCAN", "starting_structure": "a calculated one from the Alexandria database", "slab": {"atoms": 40, "thickness_A": 12.4, "surface_cell": {"a": 7.23, "b": 8.44, "gamma": 115.3}}}, "ground_state": {"method": "r²SCAN", "program": "dft", "energy_above_hull_meV_per_atom": 0, "magnetic_order": "none"}, "run_times": {"this_property": ["The learned potential PET-OMat, first guess at the structure, which DFT may not use (8 atoms): 7 s on 4 vCPUs (Intel Xeon).", "The learned potential PET-OMat, screening and relaxations of candidate slabs, 3 runs (at most 112 atoms): from 34 s (1 face) to 3.1 min (13 faces) on 16 vCPUs (AMD EPYC), summing to 4.5 min.", "r²SCAN relaxation in a fixed cell, 4 runs (cell with vacuum, 4 steps): from 39 s (48 atoms, 20 k-points) to 73 s (24 atoms, 60 k-points) on 16 vCPUs (Intel Xeon), summing to 3.9 min.", "r²SCAN single point, 8 runs: from 16 s (8 atoms, 1,728 k-points) to 63 s (48 atoms, 48 k-points, cell with vacuum) on 16 vCPUs, summing to 5.6 min.", "Together these used 3.8 vCPU-hours.", "These runs were for 4 cuts of its faces together."]}}